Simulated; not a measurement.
{"material": "amorphous Ni₈₈P₁₂", "nominal_atomic_percent": {"Ni": 88, "P": 12}, "how_its_cells_were_made": "The learned potential PET-MAD-S 1.6 cooled 6 melts of about 100 atoms (starting temperature 1500 to 1700 K) at 17 to 19 K/ps, with its pressure corrected to DFT's, to 45% of their starting temperature, and then to 300 K in a few ps. VASP, in r²SCAN at one k-point, with collinear spin from a ferromagnetic start, then relaxed each glass's atoms and volume at 0 K. So fast a quench leaves more disorder than a real glass has, and the composition may really crystallise or unmix.", "cell": "Number 3 of 6. One cell's values scatter about the glass's.", "atoms_in_the_cell": {"Ni": 88, "P": 12}, "structure": {"method": "A learned potential's quench, relaxed in r²SCAN by VASP.", "cubic_cell_side_angstrom": 10.253, "positions_angstrom": {"Ni": [[1.68, 9.6, 3.97], [5.62, 4.58, 4.67], [4.79, 6.85, 0.64], [6.7, 7.97, 10.01], [5.2, 5.28, 7.05], [7.19, 3.83, 6.52], [3.16, 3.06, 8.51], [1.13, 5.39, 6.05], [2.39, 10.08, 9.53], [0.66, 5.1, 2.03], [8.96, 7.23, 9.67], [8.28, 1.29, 1.6], [1.28, 7.52, 2.75], [10.25, 3.84, 7.77], [2.68, 6.2, 1.33], [9.54, 1.85, 3.71], [7.41, 3.03, 4.01], [0.17, 2.77, 1.61], [6.61, 2.38, 0.21], [6.91, 6.43, 1.65], [8.85, 5.76, 6.24], [1.22, 3.49, 3.94], [4.86, 7.07, 8.45], [5.53, 7.95, 6.12], [1.23, 7.62, 5.13], [4.52, 1.01, 8.85], [8.56, 1.24, 9.33], [7.99, 3.46, 8.82], [2.41, 5.63, 3.91], [9.22, 6.95, 1.85], [6.66, 5.57, 9.45], [3.1, 8.52, 1.36], [5.95, 9.26, 8.06], [0.66, 1.5, 5.67], [3.63, 7.62, 3.48], [2.74, 5.41, 7.83], [7.5, 9.96, 6.3], [3.56, 9.18, 5.3], [10.14, 5.87, 4.11], [4.5, 8.95, 9.81], [1.66, 4.44, 9.93], [3.95, 9.99, 3.11], [0.45, 6.17, 8.37], [2.48, 7.4, 9.43], [5.05, 0.36, 6.37], [9.67, 7.97, 6.83], [7.88, 7.89, 5.08], [2.89, 1.05, 7.21], [8.58, 9.31, 0.63], [5.85, 9.4, 4.29], [2.04, 3.21, 6.43], [6.07, 0.82, 2.2], [7.72, 8.71, 2.76], [8.23, 9.26, 8.54], [0.73, 1.38, 8.18], [7.78, 5.51, 3.79], [7.82, 3.93, 1.62], [3.64, 3.54, 4.08], [2.75, 3.97, 1.85], [4.63, 2.81, 6.39], [0.42, 9.03, 8.73], [4.3, 2.85, 0.37], [5.93, 7.08, 3.76], [2.99, 1.28, 4.9], [9.9, 9.92, 2.55], [7.3, 7.16, 7.63], [9.46, 4.81, 0.03], [1.91, 0.2, 1.69], [8.78, 1.95, 6.83], [4.06, 5.03, 9.7], [1.42, 9.61, 6.53], [5.52, 3.18, 2.49], [9.58, 3.7, 5.39], [5.25, 1.63, 4.25], [3.35, 1.9, 2.51], [6.51, 0.07, 10.19], [0.69, 8.57, 0.72], [9.63, 9.78, 4.98], [5.52, 8.72, 1.87], [3.53, 8.91, 7.64], [5.54, 3.47, 8.59], [3.4, 6.89, 5.98], [0.13, 0.62, 0.29], [2.1, 2.05, 0.14], [4.59, 5.45, 2.63], [4.2, 0.53, 0.85], [6.63, 1.46, 7.98], [7.64, 0.59, 3.98]], "P": [[9.62, 10.23, 7.14], [5.76, 4.59, 0.9], [6.78, 1.8, 5.77], [0.7, 6.46, 0.32], [8.58, 5.48, 8.33], [9.63, 7.99, 3.76], [10.22, 2.78, 9.7], [3.46, 4.72, 5.83], [1.34, 1.39, 3.38], [9.32, 4.01, 3.2], [1.73, 7.54, 7.3], [6.74, 6.09, 5.7]]}}, "density": {"method": "The volume that VASP's r²SCAN gave after the learned potential's quench.", "known_error": "Against 31 measured amorphous metals it was 3% high on average, and its root-mean-square error in a change was 9%.", "g_per_cm3": 8.53}}